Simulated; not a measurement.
{"formula": "Zr2TiPd4As4", "space_group": "Pm", "property": "orbital make-up of the electronic states", "method": {"name": "r²SCAN, with Löwdin's projections of the states", "program": "our DFT code", "known_error": "In our tests on 61 crystals, our DFT code and VASP agreed within 0.05 eV on a centre and 1 point on a share nine times in ten, but another choice of orbitals often changes a share by 10 to 60% of itself, and typically moves a centre by 0.1 eV, or by 0.3 for an early metal's d and 0.7 for a metal's p."}, "notes": ["Our DFT code projects the states on free atoms' orbitals, made orthogonal by Löwdin's method, and our own script averages over energy, so counts and shares are approximate.", "A shell's centre is the mean energy of the middle 80% of its filled states, over all its element's atoms, and its marks are the means around their 10% and 90% points. Its count includes its share of the bonds, so a formally empty shell has one too.", "Energies are from the Fermi level, and states are counted down to −12 eV, or −17 for Zr 4d, Ti 3d, As 4s and As 4p. A shell may have gaps between its marks, so its centre is a mean and needn't be a level. Weight in a distant band can pull a mark far out, and the centre too.", "Densities of states are of both spins, and are converged to about 5%, except beside narrow peaks and in dips. Those at the Fermi level are averaged over about 0.1 eV, so beside a steep edge they take in its tail.", "The rest of the states lies in shells that aren't named, such as most elements' outer s, or in no orbital, as between the atoms. Most metals' empty p shells aren't projected on, so their neighbours' counts and shares take in part of that weight."], "values": {"filled_shells": {"Zr 4d": {"electrons_per_atom": 3.0, "centre_eV": -2.92, "lower_mark_eV": -7.4, "upper_mark_eV": -0.7}, "Ti 3d": {"electrons_per_atom": 2.9, "centre_eV": -2.18, "lower_mark_eV": -6.0, "upper_mark_eV": -0.6}, "Pd 4d": {"electrons_per_atom": 9.2, "centre_eV": -3.71, "lower_mark_eV": -5.6, "upper_mark_eV": -1.7}, "As 4s": {"electrons_per_atom": 1.6, "centre_eV": -11.97, "lower_mark_eV": -12.7, "upper_mark_eV": -7.1}, "As 4p": {"electrons_per_atom": 3.7, "centre_eV": -4.04, "lower_mark_eV": -6.2, "upper_mark_eV": -1.1}}, "states_at_the_fermi_level_per_eV_per_atom": 0.12, "mean_states_per_eV_per_atom_in_ranges_from_the_fermi_level": {"−1.5 to 0 eV": 0.52, "−0.3 to 0 eV": 0.14, "0 to 0.3 eV": 0.26, "0 to 1.5 eV": 0.61}, "shares_at_the_fermi_level_percent": {"Ti 3d": 28, "Zr 4d": 25, "As 4p": 21, "Pd 4d": 20, "As 4s": 1, "the rest": 4}, "states_at_the_fermi_level_per_eV_per_atom_of_its_element": {"Zr 4d": 0.16, "Ti 3d": 0.36, "Pd 4d": 0.065, "As 4s": 0.003, "As 4p": 0.068}}, "structure": {"cell": {"a": 6.513, "b": 3.885, "c": 7.672, "beta": 90.69}, "sites": [["Zr", "1a", 0, 0, 0], ["Zr", "1b", 0.0837, 0.5, 0.3805], ["Ti", "1a", 0.5043, 0, 0.8716], ["Pd", "1a", 0.3985, 0, 0.2584], ["Pd", "1a", 0.9065, 0, 0.6294], ["Pd", "1b", 0.1805, 0.5, 0.7498], ["Pd", "1b", 0.6886, 0.5, 0.1276], ["As", "1a", 0.3263, 0, 0.5758], ["As", "1a", 0.794, 0, 0.3164], ["As", "1b", 0.296, 0.5, 0.0606], ["As", "1b", 0.7615, 0.5, 0.8051]], "relaxed_in": "r²SCAN", "starting_structure": "a calculated one from the Open Quantum Materials Database"}, "ground_state": {"method": "r²SCAN", "program": "our DFT code", "energy_above_hull_meV_per_atom": 0, "magnetic_order": "none"}, "notes_on_the_results": {"notes": ["Within 1.5 eV of the Fermi level the density of states, per eV and atom and averaged over about 0.1 eV, is highest (0.92) at +1.20 eV. Within 1.5 eV of the Fermi level it is lowest (0.11) at −0.05 eV."]}, "run_times": {"this_property": ["Our DFT code, r²SCAN single point with density of states (11 atoms, 270 k-points, 1,530-point k-mesh for the density of states): 89 s on 16 vCPUs (AMD EPYC)."]}}